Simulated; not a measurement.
{"step": "SiF3CH3* → CH3* + SiF3*", "face": "CoSi₂(110)", "about": "Part of a network of reactions for the thermal atomic layer deposition of CoSi2 on itself. The slab was cut from the crystal at rev-vdW-DF2's lattice (a = 5.349 Å), and is 7.6 Å thick, with its lowest 60% of atoms held and Co and Si outermost. In rev-vdW-DF2 its surface energy is 16% above that of the lowest face that was tried, (111), at chemical potentials midway between those of the film's equilibria with its two neighbouring solids. In rev-vdW-DF2's tests of this slab with Cl, CO and an adatom, a finer k-mesh than the energies' moved an energy of adsorption by up to 0.03 eV (1.8%), a wider cell (where the site was the same) by 0.02 eV (1.3%), and more held layers by 0.03 eV (1.8%), where the percentages are of those energies' mean size.", "method": "Plane-wave PAW DFT in our DFT code. rev-vdW-DF2 made the structures and vibrations, from starts that learned potentials proposed, and r²SCAN+rVV10, optB88-vdW and RPBE are single points on those structures. optB88-vdW is close kin to rev-vdW-DF2, so their agreement shows little, and RPBE has no dispersion, so it binds large fragments too weakly. A star marks what is adsorbed. Each fragment is alone in its cell on a clean face, where a film that grows is crowded and rough. Energies are electronic, with no zero-point energy unless they say so. The slab is Co30Si60, with its lowest 54 atoms held, in a cell of 1.21 nm² by 25 Å, with a dipole correction. Its k-mesh is 2×2 shifted for structures and 3×3 shifted for energies, which are extrapolated from a Gaussian smearing of 0.2 eV. Each energy had a search for lower electronic states. rev-vdW-DF2's also tested for a magnet, and the other methods have spin only where it found one. Wavenumbers are with the slab held still, so by the reduced mass the stretch of a bond to one of its atoms is too low, by up to about half where that atom is much the lighter. Reactants and products are each at their lowest found, and apart, from runs that aren't among those timed here. For a metal complex that any cycle doses, a whole silane, H2, O2, O3 and N2O, that is only among the forms in which it lands from the gas. Free molecules and solids were relaxed in rev-vdW-DF2 too, in cells and meshes of their own, and each method has one cutoff for them and the slab. Atoms count as bonded within 1.22 times the sum of their covalent radii plus 0.1 Å, and hollows of different stacking aren't told apart.", "search": "The learned potential PET-MAD began 18 scans and 40 guesses with the bonds half made, and refined the lowest, which it also tried at 24 other places. Another learned potential climbed from 32 copies of the lowest tops. DFT tried 1 of the lowest paths, and a lower one may exist. Moves between sites and conformers are taken to be faster than the step. One calculator jumped between all these structures, which is the likely cause of any warning on its trajectory's energy.", "known_errors": ["Against 15 barriers of small molecules on Ru, Rh, Ir and NiAl, derived from measurements (three are those of functionals that match molecular beams, one of them RPBE), the mean absolute error was 0.41 eV (46% of the mean size) in rev-vdW-DF2, 0.50 (55%) in r²SCAN+rVV10, 0.35 (39%) in optB88-vdW and 0.16 (18%) in RPBE. On average rev-vdW-DF2 put the 7 from the gas 0.56 eV (77%) too low, the 5 splittings on the surface 0.29 eV (31%) too low and the 3 recombinations 0.28 eV (22%) too high. In rev-vdW-DF2, 29 differences between them of over 0.2 eV (0.87 on average) were 58% off, and 86% had the right sign. So rev-vdW-DF2 missed our pass mark (0.2 eV and 25%, with differences under 50% off and 85% right in sign). RPBE met it. Trends between faces are barely tested. No measured case had a halogen, a precursor or a large ligand, or was on Mo or a silicide.", "A random 162 steps were searched again on PET-MAD alone, about three times as hard and from another seed. In rev-vdW-DF2 its top was over 0.1 eV lower (about 14% of a typical barrier) in 24, and that much higher in 11. Only 10 of the lower ones were converged saddles that lead to the products, and those were at most 0.5 eV lower.", "As a test of the program alone, VASP made r²SCAN+rVV10 single points on the same structures for 1099 steps of smaller fragments without spin. Its barriers differed from our DFT code's by a mean 0.004 eV (0.6% of their mean size), and by at most 0.03."], "outcome": "The top is a saddle that was converged on DFT's forces, with a negative curvature along its mode. DFT relaxations from its two sides gave the structures before and after it. Those could stop at 0.05 eV/Å, so either may be a shelf and no true minimum. It's the highest point of a path of several stages, not all of which DFT followed.", "top_above_the_reactants_eV": {"rev-vdW-DF2": 0.98, "r²SCAN+rVV10": 0.88, "optB88-vdW": 1.06, "RPBE": 1.44, "range": "0.56 eV, 51% of their mean size (0.18 eV without RPBE)"}, "top_above_the_free_molecule_eV": {"rev-vdW-DF2": 0.69, "r²SCAN+rVV10": 0.5, "optB88-vdW": 0.68, "RPBE": 1.55, "range": "1.05 eV, 123% of their mean size (0.19 eV without RPBE)", "signs": "agree"}, "reaction_energy_eV": {"rev-vdW-DF2": -0.29, "r²SCAN+rVV10": -0.4, "optB88-vdW": -0.24, "RPBE": 0.07, "range": "0.47 eV, 188% of their mean size (0.16 eV without RPBE)", "signs": "differ, but only by RPBE's"}, "rates": {"about": "By transition-state theory, at kT/h over the highest in free energy of the top and the two sides, with no tunnelling, diffusion or count of equivalent paths. Where two fragments meet, a constant is per site, and is to be multiplied by both coverages. The adsorbate's atoms vibrate harmonically on a rigid slab, with imaginary modes and those under 50 cm⁻¹ raised to that, which understates the entropy of what is loosely bound.", "°C": [200, 300, 400], "forward": {"rev-vdW-DF2_zero_point_change_to_the_top_eV": -0.03, "rev-vdW-DF2_prefactor_over_the_top_at_300_°C_per_s": "1.7e+11", "log10_rate_constant_per_s": {"rev-vdW-DF2": [1.1, 2.9, 4.1], "r²SCAN+rVV10": [2.2, 3.8, 4.9], "optB88-vdW": [0.2, 2.2, 3.5], "RPBE": [-3.8, -1.2, 0.7], "range": [6.0, 5.0, 4.2], "range_without_RPBE": [2.0, 1.6, 1.4]}}, "backward": {"rev-vdW-DF2_zero_point_change_to_the_top_eV": -0.01, "rev-vdW-DF2_prefactor_over_the_top_at_300_°C_per_s": "1.6e+12", "log10_rate_constant_per_s": {"rev-vdW-DF2": [-1.2, 1.1, 2.8], "r²SCAN+rVV10": [-1.3, 1.1, 2.7], "optB88-vdW": [-1.6, 0.8, 2.5], "RPBE": [-2.4, 0.2, 2.0], "range": [1.2, 0.9, 0.8], "range_without_RPBE": [0.4, 0.3, 0.3]}}, "from_the_gas": {"about": "Of an ideal gas that is trapped at every collision, and then either leaves or takes this step, on 15 sites a nm².", "collisions_per_site_and_s_at_10_Pa": [8100.0, 7300.0, 6800.0], "log10_chance_per_collision": {"rev-vdW-DF2": [-11.7, -10.3, -9.3], "r²SCAN+rVV10": [-9.7, -8.7, -7.9], "optB88-vdW": [-11.6, -10.2, -9.2], "RPBE": [-20.9, -17.9, -15.7], "range": [11.2, 9.2, 7.8], "range_without_RPBE": [2.0, 1.6, 1.4]}}}, "in_rev-vdW-DF2": {"apart": {"SiF3CH3*": "no bond to the slab", "CH3*": "C to 1 Si", "SiF3*": "Si to 1 Co"}, "along_the_path": {"before": {"eV_against_the_top_on_the_structures_mesh": -0.98, "parting_C1–Si5_Å": 1.83, "bonded": "no bond to the slab"}, "top": {"eV_against_the_top_on_the_structures_mesh": 0.0, "parting_C1–Si5_Å": 1.96, "bonded": "C to 1 Co; Si to 1 Co"}, "after": {"eV_against_the_top_on_the_structures_mesh": -0.3, "parting_C1–Si5_Å": 2.65, "bonded": "C to 1 Co; Si to 1 Co and 1 Si"}}, "at_the_top": {"bonds_to_the_slab_Å": {"C1–Co(s)": [2.34], "Si5–Co(s)": [2.5]}, "own_bonds_Å": {"C1–H2": 1.1, "C1–H3": 1.1, "C1–H4": 1.1, "C1–Si5": 1.96, "Si5–F6": 1.65, "Si5–F7": 1.61, "Si5–F8": 1.61}, "bader_charge_e": -0.27, "bader_charges_e": {"C1": -0.7, "H2": 0.07, "H3": 0.06, "H4": 0.03, "Si5": 2.85, "F6": -0.89, "F7": -0.85, "F8": -0.86}, "work_function_eV": {"clean": 5.09, "with_it": 5.39}, "d_band_centre_of_the_bonded_atoms_when_clean_eV": -1.17, "largest_move_of_a_slab_atom_Å": 0.26, "wavenumbers_cm-1": "108i 27 57 62 79 170 204 242 275 311 334 406 515 611 749 755 784 866 1203 1355 1380 2886 2965 3054", "structure_Å": "C1 0.00 0.00 2.51; H2 0.40 -0.72 3.23; H3 -0.16 0.99 2.95; H4 0.82 0.11 1.77; Si5 -1.80 -0.76 2.39; F6 -3.23 -1.20 1.68; F7 -2.45 0.29 3.42; F8 -1.53 -2.15 3.16; Co(s) -0.57 -0.29 0.26"}}, "notes": ["SiF3CH3* is taken as it lands from the gas, with no full bond from its Si to the slab. A form with one may be much lower, and may be the one in which it lands on another face.", "In RPBE the reactant lies above the free molecule at this structure, so that method's rates here mean little."], "run_times": ["a search for a fragment's poses with the learned potential PET-MAD (98 atoms): 1,314 s on 16 vCPUs (AMD EPYC).", "a search for a step's saddles with the learned potential PET-MAD (98 atoms): 3,471 s on 16 vCPUs (Intel Xeon).", "rev-vdW-DF2 search for a saddle and its ends in our DFT code, with the learned potential PET-MAD choosing the steps (98 atoms): 5,991 s on 16 vCPUs (Intel Xeon).", "rev-vdW-DF2 relaxation of a slab in our DFT code (90 atoms): 25 s on 16 vCPUs (AMD EPYC).", "rev-vdW-DF2 single point on a slab in our DFT code, with a search for lower electronic states, 3 runs (90 to 98 atoms): 59 to 629 s each on 16 vCPUs (AMD EPYC, Intel Xeon).", "r²SCAN+rVV10 single point on a slab in our DFT code, with a search for lower electronic states, 2 runs (90 to 98 atoms): 132 to 288 s each on 16 vCPUs (AMD EPYC, Intel Xeon).", "optB88-vdW single point on a slab in our DFT code, with a search for lower electronic states, 2 runs (90 to 98 atoms): 107 to 154 s each on 16 vCPUs (Intel Xeon).", "RPBE single point on a slab in our DFT code, with a search for lower electronic states, 2 runs (90 to 98 atoms): 38 to 50 s each on 16 vCPUs (AMD EPYC, Intel Xeon).", "searches for saddles and their ends with a learned potential, and not DFT (98 atoms): 59 s on one shared H100.", "rev-vdW-DF2 force constants of an adsorbate by finite differences in our DFT code, 2 runs (98 atoms): 344 to 610 s each on 16 vCPUs (AMD EPYC, Intel Xeon)."]}